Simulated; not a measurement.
{"film": "amorphous Hf₂Si₂O₅N₂", "guest": "Ti", "method": "Plane-wave PAW DFT in our DFT code, at Γ, in fixed periodic cells with one added atom of the guest. Many starts were proposed by a learned potential, and r²SCAN found every structure here, with a cutoff of 330 eV, coarse grids and a held total spin. Energies are single points at those structures, with a free spin and the program's search for lower electronic states, in r²SCAN, r²SCAN+rVV10 and PBEsol at 570 eV, and in HSE06 and DD-PBE0 at 510 eV. (The cutoffs are smooth, and the program's warnings quote their upper ends, 10% higher.) Another method may prefer another site, spin or path than r²SCAN's. DD-PBE0 is PBE0 with 1/ε∞ of exact exchange, here 0.27. A full shell with a wide gap was tested for a magnetic state only in r²SCAN. There is no spin–orbit coupling, and no thermal or zero-point term. A cell's highest filled and lowest empty Kohn–Sham levels are given where they lie at the guest, shifted for its images, which can put them outside the gap.", "cells": "The film is modelled by 6 periodic cells, with no surface, which were chosen from 12 for a low energy, a wide gap and few dangling bonds. First the learned potential PET-MAD-S 1.6 quenched them from the melt at a median rate of about 70 K/ps, with springs to keep hot anions from pairing. r²SCAN, in an earlier build of our DFT code, then aged each by keeping whichever of over 100 local disturbances lowered it, and r²SCAN+rVV10 relaxed it to zero stress. This record uses 2 of them.", "check_against_measurements": "We found no measured energy of solution or charge level to check these against. Ten ions' bonds in silica, two silicate glasses and As₂Se₃ were a mean of 3.7% from those in X-ray absorption, and mostly too long, which missed our mark of 3%. The measured ions have compensating charges nearby, which these lack, and six are in a glass of another composition.", "known_errors": "Cells scatter by a median 0.14 eV, and in 10 trials another seed's first search moved the stablest energy by a mean of 0.15 eV (each about 6% of a typical one), and at worst by 0.65 eV. In cells four times as large, 9 energies at charge +1 moved by a mean of 0.02 eV (about 1%), 16 at +2 by 0.10 eV (2%), and 10 at higher charges by 0.25 eV (5%), and at worst by 0.53 eV. About a tenth of charged sites have a potential that is centred away from the guest, and can be further off. VASP's r²SCAN, at the same structures, differed from 21 energies of solution by a mean of 0.04 eV (1.5%). A search twice as hard found a site over 0.1 eV lower for 16 of 81 charges, and ended that much higher for 3. Real films have rarer and deeper sites, and other defects, than a few small cells do, and their density may differ.", "film_alone": {"atoms_in_a_cell": {"Hf": 20, "N": 20, "O": 50, "Si": 20}, "density_g_per_cm3": 6.31, "r²SCAN_permittivity_at_Γ_as_a_median_of_three_cells": {"static": 11.9, "optical": 3.76}, "gap_at_Γ_eV": {"r²SCAN": 3.48, "r²SCAN+rVV10": 3.44, "PBEsol": 3.03, "HSE06": 4.38, "DD-PBE0": 5.3}}, "definitions": "An energy of solution is that of moving one atom from its own crystal (hcp Ti, relaxed in each semilocal method on a dense mesh), or from the vacuum, to the lowest site found in a cell. Any electrons go to or from the middle of that method's gap. A real contact sets another Fermi level, and each eV higher adds the charge × 1 eV, so a negative energy needn't mean that the metal dissolves. A charge is the whole cell's, and needn't be the guest's oxidation state. Its images are corrected by Kumagai and Oba's scheme. Charges from 0 to +4 were tried. A learned potential relaxed over 100 starts in a cell, in its voids and its bonds, and at each charge r²SCAN relaxed the lowest few and some others. The guest replaces no atom, so a slow reaction with the film could end lower. A charge has values only if r²SCAN leaves no loose electron, hole or spin in the film in at least half of the cells, though the film's own bonds may take up or give a pair of electrons. A level under 0 or over the gap lies in a band. Two of the film's atoms count as bonded up to 0.33 Å over their covalent radii's sum, unless both are Si, Ge, B or P and they share two or more N, O or C neighbours. A bond is listed as broken or made only if their distance also changes by over 0.5 Å, and a metal's contacts with metals, Si or Ge aren't listed.", "stablest_charge_at_mid-gap": {"r²SCAN": "+3", "r²SCAN+rVV10": "+3", "PBEsol": "+3", "HSE06": "+3", "DD-PBE0": "+3"}, "its_mean_energy_of_solution_eV": {"from_its_crystal": {"r²SCAN": -1.61, "r²SCAN+rVV10": -1.84, "PBEsol": -1.31}, "from_the_free_atom": {"r²SCAN": -6.25, "r²SCAN+rVV10": -6.71, "PBEsol": -7.13, "HSE06": -6.35, "DD-PBE0": -6.41}}, "references'_moments_μB": {"the_free_atom": {"r²SCAN": 4.0, "r²SCAN+rVV10": 4.0, "PBEsol": 4.0, "HSE06": 2.0, "DD-PBE0": 2.0}}, "mean_charge_levels_over_the_valence_edge_eV": {"r²SCAN": {"+3/+2": 2.15, "+2/+1": 2.29, "+1/0": 2.55}, "r²SCAN+rVV10": {"+4/+3": 0.88, "+3/+2": 2.14, "+2/+1": 2.26, "+1/0": 2.53}, "PBEsol": {"+4/+3": 1.04, "+3/+1": 1.91, "+1/0": 2.49}, "HSE06": {"+4/+3": 1.25, "+3/+2": 2.74, "+2/0": 3.07}, "DD-PBE0": {"+4/+3": 1.68, "+3/+2": 3.22, "+2/0": 3.56}}, "methods_agree_on": {"the_stablest_charge": true, "the_sign_from_its_crystal": true, "the_sign_from_the_free_atom": true}, "by_charge": {"0": {"mean_from_its_crystal_eV": {"r²SCAN": 0.16, "r²SCAN+rVV10": -0.06, "PBEsol": 0.45}, "mean_from_the_free_atom_eV": {"r²SCAN": -4.48, "r²SCAN+rVV10": -4.94, "PBEsol": -5.37, "HSE06": -4.03, "DD-PBE0": -4.02}, "r²SCAN_lowest_sites": {"cell 1": {"from_its_crystal_eV": 0.37, "film's_bonds_changed": {"broken": {"Hf–O": 3, "Hf–N": 2, "Si–O": 1}, "made": {"Hf–N": 2, "Hf–O": 6}}, "neighbours_Å": "O 1.99, O 2.09, N 2.12, O 2.27, N 2.75", "guest's_Bader_charge_e": 1.6, "cell's_moment_μB": 2.0, "guest's_Hirshfeld_moment_μB": 1.49, "highest_filled_level": {"over_the_film's_valence_edge_eV": 2.32, "share_on_the_guest": 0.67}, "atoms_within_3.6_Å_of_the_guest_xyz": "O -0.87 1.74 0.40; O 2.05 0.42 -0.02; N -1.32 0.01 -1.65; O 0.92 -1.92 0.79; N -2.22 -1.58 0.35; Si -1.99 -1.56 -1.37; O 1.49 -1.57 -2.05; Hf 2.62 -1.54 -0.47; Hf -0.82 -2.95 0.78; O -0.83 -2.80 -1.33; Si -0.55 0.42 -3.16; O -0.84 -1.84 2.65; N 1.64 0.16 2.92; Hf -2.41 2.07 -1.38; Hf 2.48 2.32 -0.77; Si -1.44 3.00 1.23"}, "cell 2": {"from_its_crystal_eV": -0.04, "film's_bonds_changed": {"broken": {"Hf–O": 2, "Si–N": 1, "Si–O": 1}, "made": {"Hf–O": 2, "Si–O": 1}}, "neighbours_Å": "N 1.88, O 1.92, O 2.18, O 2.18, O 2.18, O 2.65", "guest's_Bader_charge_e": 1.92, "cell's_moment_μB": 2.0, "guest's_Hirshfeld_moment_μB": 0.82, "highest_filled_level": {"over_the_film's_valence_edge_eV": 1.94, "share_on_the_guest": 0.68}, "atoms_within_3.6_Å_of_the_guest_xyz": "N 0.00 0.67 -1.75; O -1.72 0.84 0.06; O 0.45 1.73 1.24; O -0.97 -1.92 0.36; O 1.43 -1.63 0.24; O 0.35 -0.98 2.44; Si 0.43 -2.37 1.33; Hf -1.87 1.50 -2.00; Si 1.06 0.44 -3.02; Hf 1.95 0.98 2.44; Hf -1.86 2.52 1.09; Si -1.48 -2.94 -0.90; O 2.56 0.62 -2.30; O 3.17 -0.35 1.55"}}}, "+1": {"mean_from_its_crystal_eV": {"r²SCAN": -0.65, "r²SCAN+rVV10": -0.88, "PBEsol": -0.52}, "mean_from_the_free_atom_eV": {"r²SCAN": -5.29, "r²SCAN+rVV10": -5.75, "PBEsol": -6.35, "HSE06": -4.88, "DD-PBE0": -4.87}, "r²SCAN_lowest_sites": {"cell 1": {"from_its_crystal_eV": -0.48, "charge_correction_in_that_eV": 0.11, "film's_bonds_changed": {"broken": {"Hf–O": 4, "Hf–N": 2, "Si–O": 1}, "made": {"Hf–N": 2, "Hf–O": 2}}, "neighbours_Å": "O 1.80, O 1.93, O 1.98, O 2.04, N 2.05", "guest's_Bader_charge_e": 2.06, "cell's_moment_μB": 1.0, "guest's_Hirshfeld_moment_μB": 0.45, "highest_filled_level": {"over_the_film's_valence_edge_eV": 1.62, "share_on_the_guest": 0.38}, "lowest_empty_level": {"over_the_film's_valence_edge_eV": 2.95, "share_on_the_guest": 0.68}, "atoms_within_3.6_Å_of_the_guest_xyz": "O 1.28 1.25 -0.17; O 1.03 -1.57 0.44; O -1.02 -0.54 1.60; O 0.45 -0.31 -1.97; N -1.78 0.50 -0.89; Hf -2.23 -1.58 -0.81; Si -2.55 1.67 0.06; N -1.44 2.77 0.77; Hf -0.39 1.36 -2.89; Si -0.94 0.04 3.13; Hf 2.91 -1.13 1.01; O -1.28 -3.07 0.25; Hf 0.13 -2.81 1.88; O 2.51 0.37 2.26; O 3.17 -0.91 -1.08; N -0.35 3.06 -1.83"}, "cell 2": {"from_its_crystal_eV": -0.81, "charge_correction_in_that_eV": 0.19, "film's_bonds_changed": {"broken": {"Hf–O": 2, "Si–N": 1, "Si–O": 1}, "made": {"Hf–O": 2, "Si–O": 1}}, "neighbours_Å": "N 1.87, O 1.92, O 2.19, O 2.19, O 2.19, O 2.64", "guest's_Bader_charge_e": 1.92, "cell's_moment_μB": 1.0, "guest's_Hirshfeld_moment_μB": 0.82, "highest_filled_level": {"over_the_film's_valence_edge_eV": 1.76, "share_on_the_guest": 0.74}, "atoms_within_3.6_Å_of_the_guest_xyz": "N -0.01 0.66 -1.75; O -1.72 0.86 0.06; O 0.50 1.75 1.21; O 1.42 -1.65 0.23; O -0.99 -1.92 0.37; O 0.33 -0.96 2.43; Si 0.40 -2.37 1.33; Hf -1.87 1.51 -1.98; Si 1.06 0.42 -3.01; Hf 1.96 0.96 2.44; Hf -1.88 2.53 1.09; Si -1.49 -2.94 -0.90; O 2.56 0.61 -2.29; O 3.15 -0.37 1.54"}}}, "+2": {"mean_from_its_crystal_eV": {"r²SCAN": -1.2, "r²SCAN+rVV10": -1.42, "PBEsol": -0.81}, "mean_from_the_free_atom_eV": {"r²SCAN": -5.84, "r²SCAN+rVV10": -6.29, "PBEsol": -6.63, "HSE06": -5.79, "DD-PBE0": -5.84}, "r²SCAN_lowest_sites": {"cell 1": {"from_its_crystal_eV": -0.91, "charge_correction_in_that_eV": 0.4, "film's_bonds_changed": {"broken": {"Hf–O": 2, "Hf–N": 2}, "made": {"Hf–O": 3, "Hf–N": 1}}, "neighbours_Å": "O 2.04, O 2.09, N 2.12, N 2.31, O 2.71", "guest's_Bader_charge_e": 1.64, "cell's_moment_μB": 2.0, "guest's_Hirshfeld_moment_μB": 1.5, "highest_filled_level": {"over_the_film's_valence_edge_eV": 2.22, "share_on_the_guest": 0.73}, "atoms_within_3.6_Å_of_the_guest_xyz": "O -1.74 -0.08 1.07; O 0.97 -1.62 0.89; N 0.66 2.00 -0.29; N -1.32 0.07 -1.89; O 1.29 0.84 2.23; O -0.20 -2.44 -1.72; Hf 2.52 1.54 0.69; O 1.98 -1.10 -2.17; Si -0.22 3.06 0.66; Si -1.59 -1.62 -2.19; O -1.29 2.36 1.75; Si -2.30 1.06 2.10; Hf -3.26 0.14 -0.50; Hf 0.68 -3.26 -0.06; O 2.93 1.07 -1.25; Si -0.87 1.37 -2.99; O 0.85 1.16 -3.19; O 3.38 -0.27 1.03"}, "cell 2": {"from_its_crystal_eV": -1.48, "charge_correction_in_that_eV": 0.65, "film's_bonds_changed": {"broken": {"Hf–O": 5}, "made": {"Hf–O": 4, "Hf–N": 1}}, "neighbours_Å": "O 1.79, O 1.98, O 2.02, O 2.12, O 2.18", "guest's_Bader_charge_e": 1.94, "cell's_moment_μB": 0.0, "guest's_Hirshfeld_moment_μB": 0.88, "atoms_within_3.6_Å_of_the_guest_xyz": "O 1.23 -1.22 -0.45; O 0.59 1.64 -0.93; O 0.47 1.14 1.60; O -1.31 0.23 -1.64; O -1.69 0.07 1.37; Si -0.64 1.74 -1.96; Si -0.80 0.81 2.56; O 2.95 1.38 -0.09; Hf 1.59 2.79 0.82; Si -3.21 -0.45 0.92; Si -1.81 -1.03 -2.65; O -2.84 -1.92 0.38; Hf 1.86 -2.78 0.95; Hf 3.30 -0.46 -1.26"}}}, "+3": {"mean_from_its_crystal_eV": {"r²SCAN": -1.61, "r²SCAN+rVV10": -1.84, "PBEsol": -1.31}, "mean_from_the_free_atom_eV": {"r²SCAN": -6.25, "r²SCAN+rVV10": -6.71, "PBEsol": -7.13, "HSE06": -6.35, "DD-PBE0": -6.41}, "r²SCAN_lowest_sites": {"cell 1": {"from_its_crystal_eV": -1.21, "charge_correction_in_that_eV": 0.99, "film's_bonds_changed": {"broken": {"Hf–O": 2, "Hf–N": 2}, "made": {"Hf–O": 3, "Hf–N": 1}}, "neighbours_Å": "N 1.98, O 2.00, O 2.00, N 2.19, O 2.78", "guest's_Bader_charge_e": 1.96, "cell's_moment_μB": 1.0, "guest's_Hirshfeld_moment_μB": 0.85, "highest_filled_level": {"over_the_film's_valence_edge_eV": 0.81}, "lowest_empty_level": {"over_the_film's_valence_edge_eV": 2.13, "share_on_the_guest": 0.74}, "atoms_within_3.6_Å_of_the_guest_xyz": "N 0.60 1.89 -0.09; O 0.91 -1.52 0.93; O -1.66 0.00 1.13; N -1.27 0.12 -1.77; O -0.18 -2.32 -1.52; O 1.36 0.86 2.38; O 2.00 -1.05 -2.04; Si -1.59 -1.58 -2.06; Hf 2.58 1.57 0.85; Si -0.22 3.06 0.82; Hf -3.26 0.20 -0.39; Hf 0.69 -3.25 0.07; Si -0.84 1.41 -2.89; O 2.93 1.10 -1.11; O -1.27 2.41 1.93; Si -2.26 1.09 2.22; O 0.88 1.20 -3.08; N -2.79 -1.97 -0.92"}, "cell 2": {"from_its_crystal_eV": -2.0, "charge_correction_in_that_eV": 1.22, "film's_bonds_changed": {"broken": {"Hf–O": 5}, "made": {"Hf–O": 4}}, "neighbours_Å": "O 1.80, O 1.97, O 2.02, O 2.12, O 2.18", "guest's_Bader_charge_e": 1.95, "cell's_moment_μB": 1.0, "guest's_Hirshfeld_moment_μB": 0.88, "highest_filled_level": {"over_the_film's_valence_edge_eV": 0.87, "share_on_the_guest": 0.82}, "atoms_within_3.6_Å_of_the_guest_xyz": "O 1.24 -1.23 -0.44; O 0.59 1.64 -0.92; O 0.47 1.15 1.60; O -1.32 0.24 -1.65; O -1.70 0.08 1.37; Si -0.63 1.74 -1.96; Si -0.80 0.81 2.56; O 2.93 1.33 -0.10; Hf 1.61 2.77 0.81; Si -1.80 -1.03 -2.65; Si -3.22 -0.43 0.91; O -2.87 -1.91 0.37; Hf 1.86 -2.77 0.95; Hf 3.29 -0.50 -1.26"}}}, "+4": {"mean_from_its_crystal_eV": {"r²SCAN+rVV10": -1.0, "PBEsol": -0.84}, "mean_from_the_free_atom_eV": {"r²SCAN+rVV10": -5.87, "PBEsol": -6.66, "HSE06": -5.4, "DD-PBE0": -5.44}, "r²SCAN_lowest_sites": {"cell 1": {"charge_correction_in_that_eV": 1.81, "film's_bonds_changed": {"broken": {"Hf–O": 5, "Hf–N": 2}, "made": {"Hf–O": 5, "Hf–N": 1}}, "neighbours_Å": "N 1.83, O 1.89, O 1.90, N 2.01, O 2.77", "guest's_Bader_charge_e": 2.2, "cell's_moment_μB": 0, "lowest_empty_level": {"over_the_film's_valence_edge_eV": 1.39, "share_on_the_guest": 0.71}, "atoms_within_3.6_Å_of_the_guest_xyz": "N 0.66 1.71 -0.02; O -1.50 -0.02 1.15; O 1.16 -1.20 0.89; N -0.98 0.04 -1.75; O 0.13 -2.40 -1.37; Si -1.29 -1.70 -1.95; O 1.56 1.01 2.39; Si -0.12 2.98 0.82; Hf -3.20 0.04 -0.42; Si -0.72 1.42 -2.86; O -1.15 2.38 1.95; Si -2.16 1.08 2.24; O 2.36 -0.90 -2.12; Hf 2.71 1.75 0.81; N -2.57 -2.01 -0.90; Hf 1.42 -3.09 0.33; O -2.71 1.89 -0.96; O 0.97 1.15 -3.20; O 3.01 1.49 -1.21"}, "cell 2": {"from_its_crystal_eV": -1.08, "charge_correction_in_that_eV": 2.19, "film's_bonds_changed": {"broken": {"Hf–O": 6}, "made": {"Hf–O": 4}}, "neighbours_Å": "O 1.69, O 1.92, O 1.93, O 2.02, O 2.05", "guest's_Bader_charge_e": 2.27, "cell's_moment_μB": 0, "lowest_empty_level": {"over_the_film's_valence_edge_eV": 0.67, "share_on_the_guest": 0.8}, "atoms_within_3.6_Å_of_the_guest_xyz": "O 0.86 -1.45 -0.12; O 0.83 1.43 -0.96; O 0.67 1.01 1.50; O -1.09 0.16 -1.69; O -1.54 0.08 1.36; Si -0.36 1.67 -2.04; Si -0.58 0.74 2.55; Si -3.03 -0.53 0.83; O -2.51 -1.95 0.29; Si -1.51 -1.13 -2.74; Hf 1.91 2.69 0.74; O -3.38 0.58 -0.38; O 3.21 1.28 -0.27; O -1.48 2.73 -1.56"}}}}, "doubts": ["Some of these results are doubtful; see the notes after them."], "notes_on_the_results": {"doubts": ["At charge 0 in cell 2, in r²SCAN, r²SCAN+rVV10, PBEsol and HSE06, an electron lies in the film, away from the guest.", "At charge 0 in cell 2, in DD-PBE0, much of the spin lies in the film, away from the guest.", "At charge 0 in cell 2, the state in PBEsol has a moment of about 0 μB, but the structure was found with 2.", "At charge +2 in cell 2, in r²SCAN, r²SCAN+rVV10, PBEsol and HSE06, an electron lies in the film, away from the guest.", "At charge +2 in cell 2, in DD-PBE0, much of the spin lies in the film, away from the guest.", "At charge +2 in cell 2, the state in r²SCAN, r²SCAN+rVV10 and PBEsol has a moment of about 0 μB, but the structure was found with 2."]}, "run_times": ["the guest's starting places, by geometry alone, 2 runs: 8 to 9 s each on 4 vCPUs (AMD EPYC 9755).", "relaxations with a learned potential, and not DFT, 20 runs (111 atoms): 4 to 30 s each on one shared H100.", "relaxations at each charge, in r²SCAN at the searches' cutoff, in our DFT code, 2 runs (111 atoms): 263 to 329 s each on one H100.", "single points in r²SCAN, then r²SCAN+rVV10, then PBEsol, with the search for lower states, in our DFT code, 12 runs (110 to 111 atoms): 100 to 586 s each on 8 vCPUs (AMD EPYC, AMD EPYC 9755).", "single points in HSE06, then DD-PBE0, with the search for lower states, in our DFT code, 2 runs (110 atoms): 17 to 23 s each on one H200.", "relaxations at each charge, in r²SCAN at the searches' cutoff, in our DFT code, 2 runs (111 atoms): 1,630 to 1,766 s each on 4 vCPUs (AMD EPYC 9755).", "single points in HSE06, then DD-PBE0, with the search for lower states, in our DFT code, 10 runs (111 atoms): 17 to 56 s each on one H100.", "relaxations of the film with the guest taken out, in r²SCAN at the searches' cutoff, in our DFT code, 2 runs (110 atoms): 896 to 1,238 s each on 4 vCPUs (AMD EPYC 9755).", "single points in r²SCAN, with the search for lower states, in our DFT code, 2 runs (110 atoms): 335 to 620 s each on 8 vCPUs (AMD EPYC 9755).", "the free atom in r²SCAN, in our DFT code (1 atoms): 245 s on 8 vCPUs (AMD EPYC).", "the free atom in r²SCAN+rVV10, in our DFT code (1 atoms): 95 s on 8 vCPUs (AMD EPYC).", "the free atom in PBEsol, in our DFT code (1 atoms): 60 s on 8 vCPUs (AMD EPYC).", "the free atom in HSE06, in our DFT code (1 atoms): 80 s on 8 vCPUs (AMD EPYC).", "the free atom in DD-PBE0, in our DFT code (1 atoms): 128 s on 8 vCPUs (AMD EPYC 9755).", "the guest's own crystal, relaxed in r²SCAN, in our DFT code (2 atoms): 14 s on 8 vCPUs (AMD EPYC).", "the guest's own crystal, relaxed in r²SCAN+rVV10, in our DFT code (2 atoms): 18 s on 8 vCPUs (AMD EPYC).", "the guest's own crystal, relaxed in PBEsol, in our DFT code (2 atoms): 10 s on 8 vCPUs (AMD EPYC)."]}